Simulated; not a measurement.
{"series": "Ions by the loss of H from SiH₃₋ₙFₙ, in the gas", "what_changes": "the number of H ligands that F replaces, n", "about": "These values are gathered from the members' own records, and the series may have further members that aren't given here. A pair of members is compared in the methods that have both. The methods disagree on it if two put it in opposite orders, each by more than any stated margin, and it's otherwise too close to tell if one is within that margin. Signs are counted likewise. A percentage is null where the mean size is within the margin. Agreement between methods doesn't show that they're right.", "quantities": [{"quantity": "the threshold at 0 K of dissociative attachment, with the electron on what is lost, in eV", "methods_and_checks": ["A threshold is the least energy that an electron has to bring for the parts at rest, with no barrier or resonance calculated, and a negative one means that the step gives out energy. Single points in PySCF, in a triple-zeta basis with diffuse functions (quadruple zeta for CCSD(T)), on ωB97X-D3(BJ) structures, with a shared spin–orbit shift and, unless the value is vertical, zero-point energy. A member may never have been made. Each ion has the lowest form that any start reached. Other isomers weren't searched for, and may lie lower. Thresholds of attachment aren't checked against measurements."], "members": [{"member": "e⁻ + SiH3 → SiH2 + H⁻", "ωB97M-V": 2.05, "PBE0-D3(BJ)": 2.45, "r²SCAN-D4": 2.54, "B2GP-PLYP-D3(BJ)": 2.44, "CCSD(T)": 2.21}, {"member": "e⁻ + SiH2F → SiHF + H⁻", "ωB97M-V": 1.55, "PBE0-D3(BJ)": 1.97, "r²SCAN-D4": 2.05, "B2GP-PLYP-D3(BJ)": 1.97, "CCSD(T)": 1.73}, {"member": "e⁻ + SiHF2 → SiF2 + H⁻", "ωB97M-V": 0.79, "PBE0-D3(BJ)": 1.24, "r²SCAN-D4": 1.32, "B2GP-PLYP-D3(BJ)": 1.24, "CCSD(T)": 1.01}], "agreement": {"margin": 0.05, "all methods": {"on_each_member's_sign": {"agree": 3, "disagree": 0}, "on_each_pair's_order": {"agree": 3, "disagree": 0}}, "PBE0-D3(BJ) against ωB97M-V": {"on_each_member's_sign": {"agree": 3, "disagree": 0}, "on_each_pair's_order": {"agree": 3, "disagree": 0}, "mean_difference": 0.423, "mean_absolute_difference_as_percent_of_the_mean_size": 28.9, "mean_absolute_difference_in_changes_between_members_as_percent_of_their_mean_size": 4.0}, "r²SCAN-D4 against ωB97M-V": {"on_each_member's_sign": {"agree": 3, "disagree": 0}, "on_each_pair's_order": {"agree": 3, "disagree": 0}, "mean_difference": 0.507, "mean_absolute_difference_as_percent_of_the_mean_size": 34.6, "mean_absolute_difference_in_changes_between_members_as_percent_of_their_mean_size": 3.2}, "B2GP-PLYP-D3(BJ) against ωB97M-V": {"on_each_member's_sign": {"agree": 3, "disagree": 0}, "on_each_pair's_order": {"agree": 3, "disagree": 0}, "mean_difference": 0.42, "mean_absolute_difference_as_percent_of_the_mean_size": 28.7, "mean_absolute_difference_in_changes_between_members_as_percent_of_their_mean_size": 4.8}, "CCSD(T) against ωB97M-V": {"on_each_member's_sign": {"agree": 3, "disagree": 0}, "on_each_pair's_order": {"agree": 3, "disagree": 0}, "mean_difference": 0.187, "mean_absolute_difference_as_percent_of_the_mean_size": 12.8, "mean_absolute_difference_in_changes_between_members_as_percent_of_their_mean_size": 4.8}}}, {"quantity": "the threshold at 0 K of dissociative ionisation, in eV", "methods_and_checks": ["A threshold is the least energy that an electron has to bring for the parts at rest, with no barrier or resonance calculated, and a negative one means that the step gives out energy. Single points in PySCF, in a triple-zeta basis with diffuse functions (quadruple zeta for CCSD(T)), on ωB97X-D3(BJ) structures, with a shared spin–orbit shift and, unless the value is vertical, zero-point energy. A member may never have been made. Each ion has the lowest form that any start reached. Other isomers weren't searched for, and may lie lower. The check that follows covers only the members that are marked as within it. On 16 measured thresholds of dissociative ionisation (of halomethanes, three hydrides and three carbonyls), ωB97M-V is off by a mean of 0.25 eV (2.1%), which passes the limit of 3% that was set beforehand, as do its trends."], "members": [{"member": "e⁻ + SiH3 → SiH2⁺ + H + 2 e⁻", "ωB97M-V": 11.86, "PBE0-D3(BJ)": 11.96, "r²SCAN-D4": 12.09, "B2GP-PLYP-D3(BJ)": 11.85, "CCSD(T)": 12.03}, {"member": "e⁻ + SiH2F → SiHF⁺ + H + 2 e⁻", "ωB97M-V": 11.76, "PBE0-D3(BJ)": 11.88, "r²SCAN-D4": 11.94, "B2GP-PLYP-D3(BJ)": 11.8, "CCSD(T)": 11.94}, {"member": "e⁻ + SiHF2 → SiF2⁺ + H + 2 e⁻", "ωB97M-V": 12.35, "PBE0-D3(BJ)": 12.44, "r²SCAN-D4": 12.44, "B2GP-PLYP-D3(BJ)": 12.39, "CCSD(T)": 12.5}], "agreement": {"margin": 0.05, "all methods": {"on_each_member's_sign": {"agree": 3, "disagree": 0}, "on_each_pair's_order": {"agree": 2, "disagree": 0, "too_close_to_tell": 1}}, "PBE0-D3(BJ) against ωB97M-V": {"on_each_member's_sign": {"agree": 3, "disagree": 0}, "on_each_pair's_order": {"agree": 3, "disagree": 0}, "mean_difference": 0.103, "mean_absolute_difference_as_percent_of_the_mean_size": 0.9, "mean_absolute_difference_in_changes_between_members_as_percent_of_their_mean_size": 5.1}, "r²SCAN-D4 against ωB97M-V": {"on_each_member's_sign": {"agree": 3, "disagree": 0}, "on_each_pair's_order": {"agree": 3, "disagree": 0}, "mean_difference": 0.167, "mean_absolute_difference_as_percent_of_the_mean_size": 1.4, "mean_absolute_difference_in_changes_between_members_as_percent_of_their_mean_size": 23.7}, "B2GP-PLYP-D3(BJ) against ωB97M-V": {"on_each_member's_sign": {"agree": 3, "disagree": 0}, "on_each_pair's_order": {"agree": 2, "disagree": 0, "too_close_to_tell": 1}, "mean_difference": 0.0233, "mean_absolute_difference_as_percent_of_the_mean_size": 0.3, "mean_absolute_difference_in_changes_between_members_as_percent_of_their_mean_size": 8.5}, "CCSD(T) against ωB97M-V": {"on_each_member's_sign": {"agree": 3, "disagree": 0}, "on_each_pair's_order": {"agree": 3, "disagree": 0}, "mean_difference": 0.167, "mean_absolute_difference_as_percent_of_the_mean_size": 1.4, "mean_absolute_difference_in_changes_between_members_as_percent_of_their_mean_size": 5.1}}}, {"quantity": "the threshold at 0 K of dissociative attachment, with the electron on what remains, in eV", "methods_and_checks": ["A threshold is the least energy that an electron has to bring for the parts at rest, with no barrier or resonance calculated, and a negative one means that the step gives out energy. Single points in PySCF, in a triple-zeta basis with diffuse functions (quadruple zeta for CCSD(T)), on ωB97X-D3(BJ) structures, with a shared spin–orbit shift and, unless the value is vertical, zero-point energy. A member may never have been made. Each ion has the lowest form that any start reached. Other isomers weren't searched for, and may lie lower. Thresholds of attachment aren't checked against measurements."], "members": [{"member": "e⁻ + SiH3 → SiH2⁻ + H", "ωB97M-V": 1.84, "PBE0-D3(BJ)": 1.79, "r²SCAN-D4": 1.84, "B2GP-PLYP-D3(BJ)": 1.92, "CCSD(T)": 1.86}, {"member": "e⁻ + SiH2F → SiHF⁻ + H", "ωB97M-V": 1.69, "PBE0-D3(BJ)": 1.68, "r²SCAN-D4": 1.76, "B2GP-PLYP-D3(BJ)": 1.8, "CCSD(T)": 1.77}, {"member": "e⁻ + SiHF2 → SiF2⁻ + H", "ωB97M-V": 1.36, "PBE0-D3(BJ)": 1.37, "r²SCAN-D4": 1.5, "B2GP-PLYP-D3(BJ)": 1.48, "CCSD(T)": 1.48}], "agreement": {"margin": 0.05, "all methods": {"on_each_member's_sign": {"agree": 3, "disagree": 0}, "on_each_pair's_order": {"agree": 3, "disagree": 0}}, "PBE0-D3(BJ) against ωB97M-V": {"on_each_member's_sign": {"agree": 3, "disagree": 0}, "on_each_pair's_order": {"agree": 3, "disagree": 0}, "mean_difference": -0.0167, "mean_absolute_difference_as_percent_of_the_mean_size": 1.4, "mean_absolute_difference_in_changes_between_members_as_percent_of_their_mean_size": 12.5}, "r²SCAN-D4 against ωB97M-V": {"on_each_member's_sign": {"agree": 3, "disagree": 0}, "on_each_pair's_order": {"agree": 3, "disagree": 0}, "mean_difference": 0.07, "mean_absolute_difference_as_percent_of_the_mean_size": 4.3, "mean_absolute_difference_in_changes_between_members_as_percent_of_their_mean_size": 29.2}, "B2GP-PLYP-D3(BJ) against ωB97M-V": {"on_each_member's_sign": {"agree": 3, "disagree": 0}, "on_each_pair's_order": {"agree": 3, "disagree": 0}, "mean_difference": 0.103, "mean_absolute_difference_as_percent_of_the_mean_size": 6.3, "mean_absolute_difference_in_changes_between_members_as_percent_of_their_mean_size": 8.3}, "CCSD(T) against ωB97M-V": {"on_each_member's_sign": {"agree": 3, "disagree": 0}, "on_each_pair's_order": {"agree": 3, "disagree": 0}, "mean_difference": 0.0733, "mean_absolute_difference_as_percent_of_the_mean_size": 4.5, "mean_absolute_difference_in_changes_between_members_as_percent_of_their_mean_size": 20.8}}}]}